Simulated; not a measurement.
{"formula": "NbNi3Au2", "space_group": "Cmmm", "property": "Mössbauer parameters", "of": {"nucleus": "197Au"}, "method": {"name": "r²SCAN", "program": "dft", "known_error": "Those of linear gold(I) were 11 to 38% too small, and those of square-planar gold(III) up to 1.9 mm/s off, most of all where the measured one is near zero."}, "notes": ["Spin–orbit coupling is left out, which can move the gradients at and beside Au. In our tests it moved some heavy elements' by next to nothing, and Bi's in Bi₂Se₃ by over half.", "The line was fitted to shifts from −1.47 to +2.45 mm/s, so one outside that range may be further off."], "values": {"sites": {"Au": {"isomer_shift_mm_per_s": null, "quadrupole_splitting_mm_per_s": -0.34, "Vzz_1e21_V_per_m2": -3.22, "asymmetry": 0.1, "Vzz_axis": "along b"}}}, "structure": {"cell": {"a": 3.931, "b": 11.95, "c": 3.547}, "sites": [["Nb", "2a", 0, 0, 0], ["Ni", "2c", 0.5, 0, 0.5], ["Ni", "4j", 0, 0.1547, 0.5], ["Au", "4i", 0, 0.3349, 0]], "relaxed_in": "r²SCAN", "starting_structure": "a calculated one from the Alexandria database"}, "ground_state": {"method": "r²SCAN", "program": "dft", "energy_above_hull_meV_per_atom": 94, "magnetic_order": "none"}, "notes_on_the_results": {"notes": ["The parameters are for atoms at rest. Velocities are for the γ ray of 77.3 keV. The splitting has the sign of eQVzz, for the ground level's tabulated quadrupole moment Q of +547 mb (Stone, IAEA, INDC(NDS)-0833, 2021).", "At Au the isomer shift comes out as +2.97 mm/s.", "By Löwdin's projections in the DFT code, Au's d orbitals hold 9.62 electrons, and dxy + dx²−y² − (dxz + dyz)/2 − dz² is +0.01, with z along the axis of Vzz. These counts move charge from anions to cations, so they compare only between sites with like neighbours, and to about 0.03 electron. A positive imbalance makes Vzz more positive, but uneven p orbitals, which aren't counted, often outweigh it.", "The isomer shift is against a source in Pt, from the density at the nucleus by a straight line that is fitted to the measured shifts of 12 sites. It misses those by nearly a fifth of their range, so the shift isn't given as a value."]}, "run_times": {"this_property": ["r²SCAN single point with electric field gradients (6 atoms, 4,800 k-points): 44 s on 4 vCPUs (Intel Xeon).", "r²SCAN single point with electric field gradients on a coarser k-mesh as a check (6 atoms, 2,304 k-points): 23 s on 4 vCPUs (Intel Xeon).", "r²SCAN single point (6 atoms, 1,080 k-points): 43 s on 4 vCPUs (Intel Xeon).", "Together these used 7.3 vCPU-minutes."]}}